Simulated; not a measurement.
{"material": "amorphous Al₈₀Si₂₀ oxide", "nominal_atomic_percent": {"Al": 30.77, "O": 61.54, "Si": 7.69}, "how_its_cells_were_made": "The learned potential PET-MAD-S 1.6 cooled 6 melts of about 98 atoms (starting temperature 3200 to 3900 K) at 70 to 85 K/ps, with its pressure corrected to DFT's, to 45% of their starting temperature, and then to 300 K in a few ps. VASP, in r²SCAN+rVV10 without spin, then relaxed each glass's atoms and volume at 0 K. Springs kept the hot anions from pairing. So fast a quench leaves more disorder than a real glass has, and the composition may really crystallise or unmix.", "cell": "Number 1 of 6. One cell's values scatter about the glass's.", "atoms_in_the_cell": {"Al": 30, "O": 61, "Si": 8}, "structure": {"method": "A learned potential's quench, last relaxed in r²SCAN+rVV10 by our DFT code.", "cubic_cell_side_angstrom": 10.284, "positions_angstrom": {"Al": [[5.09, 1.92, 9.43], [8.22, 3.99, 7.43], [7.34, 10.09, 8.99], [1.88, 9.83, 7.53], [1.22, 3.78, 2.16], [0.23, 1.94, 0.09], [6.79, 6.31, 2.45], [9.67, 1.27, 7.52], [7.58, 2.77, 9.78], [4.35, 8.77, 9.15], [2.45, 1.31, 9.48], [2.93, 6.5, 7.41], [0.59, 7.02, 8.79], [9.53, 7.92, 3.67], [0.88, 6.97, 1.58], [5.14, 4.66, 4.74], [3.97, 0.3, 5.15], [6.3, 1.9, 6.23], [1.8, 9.71, 1.83], [8.61, 9.22, 6.08], [5.04, 9.12, 1.95], [2.57, 2.96, 4.31], [5.49, 9.09, 6.78], [10.24, 3.39, 5.04], [0.96, 0.3, 4.83], [6.54, 6.52, 6.82], [2.19, 4.66, 10.03], [8.1, 5.11, 4.47], [6.98, 5.67, 9.88], [2.09, 5.89, 4.18]], "O": [[8.81, 3.52, 3.79], [1.7, 6.23, 6.0], [3.66, 4.54, 0.57], [9.53, 2.93, 6.67], [1.57, 3.0, 9.81], [3.89, 2.38, 8.22], [7.07, 2.64, 7.6], [3.16, 10.05, 8.79], [3.52, 4.61, 4.13], [9.7, 7.77, 5.54], [4.87, 8.43, 0.44], [3.86, 5.0, 7.37], [7.09, 1.32, 4.81], [8.2, 0.09, 7.47], [7.72, 3.19, 1.25], [1.33, 8.21, 7.79], [7.44, 5.1, 6.21], [5.78, 3.48, 9.86], [5.27, 6.39, 5.43], [3.6, 10.25, 2.23], [3.18, 7.23, 3.96], [8.11, 4.44, 9.17], [6.25, 10.14, 2.66], [2.53, 3.06, 6.1], [10.08, 0.07, 6.1], [5.55, 7.57, 2.96], [0.69, 6.77, 3.34], [5.07, 2.83, 2.13], [8.31, 9.34, 4.27], [9.79, 6.21, 7.67], [0.92, 2.0, 4.51], [9.14, 1.9, 9.3], [1.2, 4.27, 3.86], [2.0, 8.17, 1.11], [2.48, 2.6, 2.38], [2.42, 10.2, 5.86], [10.06, 7.05, 0.02], [5.14, 0.58, 6.46], [5.14, 3.3, 5.93], [1.31, 0.63, 0.57], [6.33, 6.4, 8.5], [9.74, 5.16, 5.33], [1.25, 5.22, 1.18], [1.04, 0.96, 8.22], [4.79, 8.97, 5.04], [2.0, 5.97, 8.89], [6.64, 1.18, 9.8], [0.98, 9.66, 3.39], [8.43, 9.15, 9.91], [5.84, 9.41, 8.46], [9.52, 8.37, 1.96], [7.63, 6.89, 0.83], [8.23, 6.6, 3.51], [7.04, 8.19, 6.41], [6.02, 5.31, 1.15], [4.1, 7.88, 7.54], [10.16, 2.79, 1.65], [3.86, 1.62, 4.01], [3.87, 1.57, 0.38], [8.56, 1.1, 2.68], [6.48, 4.9, 3.67]], "Si": [[4.67, 7.5, 4.35], [8.68, 2.67, 2.38], [8.82, 7.98, 0.59], [3.79, 3.45, 6.98], [5.09, 4.0, 0.98], [3.84, 1.69, 2.17], [7.48, 0.31, 3.6], [0.05, 6.41, 6.18]]}}, "density": {"method": "The volume that VASP's r²SCAN+rVV10 gave after the learned potential's quench.", "known_error": "It was 4% from the measured density (root mean square) in 45 oxide glasses and dense films.", "g_per_cm3": 3.07}, "thermal_conductivity": {"method": "Calculated by the harmonic theory of Allen and Feldman, in r²SCAN+rVV10 without spin, by our plane-wave PAW DFT code. That relaxed the cell's atoms again at its volume, to 0.003 eV/Å, and found its force constants by perturbation theory, at 500 eV and Γ. They were interpolated to 4×4×4 wavevectors, with the long-ranged forces of the Born charges. A mode's diffusivity sums its couplings to the others by the heat flux, and we gave that sum's delta function a Gaussian's standard deviation of 1.6 meV, which is four spacings of the lower half of the modes. The modes have Bose–Einstein statistics, and the structure is frozen at every temperature. Anharmonicity, the long free paths of sound waves, any electrons' heat and a film's interfaces are left out.", "known_error": "It usually reads low, and it failed its check on films. For about 55 bulk oxide glasses at room temperature, it gave a median 0.8 of the measured value, and 0.65 to 1.1 for eight in ten. About a quarter of those were measured as diffusivities, which we multiplied by our own heat capacities. For 19 oxide and nitride films the median was 0.8 too, but that range was 0.5 to 1.6, and it predicted the changes between one laboratory's films no better than assuming none. In–Zn and In–Ga–Zn oxides read 0.45 to 0.75, and no oxide of Hf or Zr could be checked. Other temperatures are nearly unchecked, and the cold values can be much lower still, as Si₃N₄'s was at 100 K.", "at_300_k_w_per_m_k": 1.42, "along_x_y_and_z_at_300_k_w_per_m_k": [1.4, 1.45, 1.42], "by_temperature_w_per_m_k": {"100 K": 0.563, "150 K": 0.876, "200 K": 1.11, "250 K": 1.29, "300 K": 1.42, "400 K": 1.59, "500 K": 1.69, "600 K": 1.75}}, "dielectric_response": {"method": "Perturbation theory in r²SCAN+rVV10 by our DFT code, on a shifted 2×2×2 mesh, with the ions' part from the harmonic modes at Γ. One soft mode can dominate that part in a cell.", "known_error": "These weren't themselves checked against measurements. In 356 oxide cells both constants were a median 2% above those of a method in VASP, whose static constant erred by about 25% against measured oxides. That one was 1.6 to 1.8 times too high for five of nine films with much La or Zr, and only 0.4 to 0.6 of the four highest measured constants, those of Nb₂O₅, SrTa₂O₆, LaLuO₃ and a bismuth borate.", "electronic_dielectric_constant": 2.74, "static_dielectric_constant": 8.61, "mean_born_charges_e": {"Al": 2.8, "O": -1.8, "Si": 3.24}}, "run_times": ["r²SCAN+rVV10 relaxation, perturbation theory with a field and Allen–Feldman sums in our DFT code (99 atoms): 347 s on 16 vCPUs (AMD EPYC)."]}